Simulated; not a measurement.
{"formula": "SrPdTl2", "space_group": "Cmcm", "property": "optical response and colour of a metal", "method": {"name": "r²SCAN", "program": "dft", "known_error": "In our tests on 21 metals, its reflectance near 633 nm missed the measured one by 4 percentage points in the median, but by 19 to 28 in copper, TiN and AuAl₂, and in an earlier test by 38 in VN."}, "notes": ["The spectrum is that of independent particles, without local fields or spin–orbit coupling. The free electrons' damping isn't calculated, but taken as 0.1 eV. The transitions between bands are smeared by 0.1 eV, and their lifetimes, which would smooth peaks and dips, are left out.", "A reflectance is a flat surface's at normal incidence, and the colour is that of its mirror reflection in daylight. They and ε are means over polarisations. The film is free-standing and has that mean ε, and the sunlight is AM1.5G. The sphere is far smaller than the wavelength, and a value for a range is a mean over photon energy. The dip is the lowest clear local minimum from 390 to 750 nm, and its place is only rough.", "The lowest plasmon is taken as the first energy at which ε₁ rises through zero with an ε₂ under 2, or under 5 if that zero is sharp. The strongest peak of energy loss can lie far higher. Over 8 eV ε₁ often grazes zero, so the plasmon can be many eV wide, and another zero could have counted. Its energy hasn't been tested against measurement."], "structure": {"cell": {"a": 4.482, "b": 11.188, "c": 8.244}, "sites": [["Sr", "4c", 0, 0.0643, 0.25], ["Pd", "4c", 0, 0.7814, 0.25], ["Tl", "8f", 0, 0.3528, 0.0513]], "relaxed_in": "r²SCAN", "starting_structure": "a measured one from the Crystallography Open Database"}, "values": {"unscreened_plasma_energy_of_free_electrons_eV": 4.5, "least_unscreened_plasma_energy_over_polarisations_eV": 4.02, "polarisation_of_plasmon_and_onset": "along a", "lowest_plasmon_eV": 10.61, "interband_onset_eV": null, "reflectance_percent": {"450 nm": 53, "550 nm": 58, "633 nm": 56, "650 nm": 55}, "permittivity_at_633_nm": {"ε1": -3.0, "ε2": 17}, "dip_in_reflectance": {"wavelength_nm": 460, "reflectance_percent": 52}, "interband_ε2": {"0.5 eV": 56, "0.75 eV": 47, "1 eV": 38, "1.25 eV": 27, "1.5 eV": 16, "2 eV": 17, "3 eV": 11, "5 eV": 3.6}, "plasmonic_quality_−ε1/ε2_at_633_nm": 0.18, "colour_CIELAB": {"L*": 80, "a*": -1, "b*": 4, "C*": 4}, "sunlight_absorbed_by_an_opaque_piece_percent": 37, "daylight_through_a_10_nm_film_percent": 28, "width_of_hyperbolic_range_eV": 0.0, "absorption_of_a_small_sphere_in_water_um2_per_um3": {"400 to 700 nm": 20, "700 to 1350 nm": 5.8}, "mean_interband_ε2_from_800_to_2500_nm": 35}, "ground_state": {"method": "r²SCAN", "program": "dft", "energy_above_hull_meV_per_atom": 0, "magnetic_order": "none"}, "notes_on_the_results": {"notes": ["The free electrons' plasma energy is 4.50 eV (4.9 along a, 4.0 along b and 4.6 along c). The plasmon is given for light polarised along a, where the crystal conducts best. That polarisation's ε₁ first rises through zero at 1.81 eV, but with an ε₂ of 15 that is too damped to count as a plasmon. The lowest zero that is sharp, or has little loss, is the plasmon at 10.61 eV.", "For light polarised along a, the ε₂ of the transitions between bands is already over 1 at 0.3 eV, the lowest energy that is looked at, so no onset is given. A clear window, in which it stays under 1 just above the plasmon, is looked for only where the plasmon lies under 5 eV.", "At 633 nm, by axis, ε is 2.2 + 19i along a, −6.3 + 14i along b and −5.0 + 17i along c. Depending on the polarisation, it reflects 51% along a, 59% along b and 57% along c, a contrast of 8 points.", "The absorption of a small sphere of it in water has no strong, clear peak between 0.5 and 5 eV, but rises to 107 μm² per μm³ by 5 eV. The sphere's plasmon needs ε₁ near −3.5 and a small ε₂.", "From 1.82 eV to 2.05 eV, ε₁ is negative for one polarisation and positive for another. But to count as hyperbolic it has to be larger in size than ε₂ in both, and no such range is 0.05 eV wide. Within that stretch it comes nearest at 1.92 eV, where ε is 2.1 + 17i along a, −6.6 + 14i along b and −5.0 + 17i along c."]}, "run_times": {"this_property": ["r²SCAN single point with independent-particle optics (8 atoms, 288 k-points, 78 empty bands): 23 min on 4 vCPUs (AMD EPYC)."]}}